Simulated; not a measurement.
{"formula": "SmCrO3", "space_group": "Pnma", "property": "orbital make-up of the electronic states", "method": {"name": "r²SCAN+U (U = 1 eV on Cr), with Löwdin's projections of the states", "program": "our DFT code", "known_error": "In our tests on eleven compounds of Cr to Ni, VASP's U, which acts on other orbitals than our DFT code's, gave the d states 1 to 9 points more of the valence edge, in one made the lowest empty state another band's, and moved the d states' centre up by up to 0.4 eV and the anion's p down by up to 0.6 in the five where those were compared, while another choice of orbitals often changes a share by 10 to 60% of itself."}, "notes": ["Our DFT code projects the states on free atoms' orbitals, made orthogonal by Löwdin's method, and our own script averages over energy, so counts and shares are approximate.", "A shell's centre is the mean energy of the middle 80% of its filled states, over all its element's atoms, and its marks are the means around their 10% and 90% points. Its count includes its share of the bonds, so a formally empty shell has one too.", "What a shell has below the lowest energy that is counted, as in the 2s bands of N, O and F, is left out, so its count can be short.", "Energies are from the valence-band top, and states are counted down to −12 eV. A shell may have gaps between its marks, so its centre is a mean and needn't be a level. Weight in a distant band can pull a mark far out, and the centre too.", "The U lowers the filled states of the shell that it acts on and raises the empty ones, so these figures depend on its size.", "The shares of the highest filled and the lowest empty state are means over any states that are degenerate with them. Those within 0.3 eV can differ, since a flatter band nearby can outweigh that state.", "The rest of the states lies in shells that aren't named, such as most elements' outer s, or in no orbital, as between the atoms. Most metals' empty p shells aren't projected on, so their neighbours' counts and shares take in part of that weight.", "The d shell of Sm is wide enough to take in part of the neighbours' states, so its weight in the filled states can be too high.", "The remaining notes are on the crystal's structure and ground state.", "Sm is calculated as trivalent, with its 4f electrons held in the core, so their moment and levels are left out. Its PAW file is pslibrary's, regenerated with an added f projector that was set by agreement with VASP.", "Sm's empty 4f level may really lie below the conduction band, and narrow the gap.", "In our tests on oxides, the gap in r²SCAN with a U missed measured ones by 0.5 eV on average, and was about as often too wide as too narrow.", "r²SCAN+U can choose the wrong magnetic order, or give one to a crystal that really has none."], "caution": "The crystal's structure or ground state is in some doubt; see the notes after the results.", "values": {"filled_shells": {"Sm 5d": {"electrons_per_atom": 1.2, "centre_eV": -3.73, "lower_mark_eV": -5.4, "upper_mark_eV": -1.5}, "Cr 3d": {"electrons_per_atom": 4.1, "centre_eV": -2.31, "lower_mark_eV": -5.0, "upper_mark_eV": -0.2}, "O 2p": {"electrons_per_atom": 5.0, "centre_eV": -3.24, "lower_mark_eV": -5.1, "upper_mark_eV": -1.3}}, "shares_within_0.3_eV_of_the_valence_band_top_percent": {"Cr 3d": 57, "O 2p": 38, "Sm 5d": 2, "the rest": 3}, "shares_within_0.3_eV_of_the_conduction_band_bottom_percent": {"Cr 3d": 81, "O 2p": 7, "Sm 5d": 2, "the rest": 9}, "shares_of_the_highest_filled_state_percent": {"Cr 3d": 55, "O 2p": 41, "Sm 5d": 2, "the rest": 2}, "shares_of_the_lowest_empty_state_percent": {"Cr 3d": 82, "O 2p": 5, "Sm 5d": 4, "the rest": 9}}, "structure": {"cell": {"a": 5.534, "b": 7.648, "c": 5.35}, "sites": [["Sm", "4c", 0.0565, 0.25, 0.4862], ["Cr", "4a", 0, 0, 0], ["O", "4c", 0.475, 0.25, 0.5904], ["O", "8d", 0.205, 0.5475, 0.7027]], "relaxed_in": "r²SCAN+U (U = 1 eV on Cr)", "starting_structure": "a calculated one from the Materials Project"}, "ground_state": {"method": "r²SCAN+U", "program": "our DFT code", "energy_above_hull_meV_per_atom": 0, "magnetic_order_without_4f_moments": "antiferromagnetic"}, "notes_on_the_results": {"notes": ["The remaining notes are on the crystal's structure and ground state.", "Learned potentials relaxed some other structures of this formula and put them higher, and DFT didn't calculate them, so one may still be lower."]}, "run_times": {"this_property": ["Our DFT code, r²SCAN+U single point with density of states (20 atoms, 100 k-points, 880-point k-mesh for the density of states, spin-polarised): 70 s on 16 vCPUs (AMD EPYC)."]}}